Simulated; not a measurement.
{"formula": "GaAl4Sb5", "space_group": "Imm2", "property": "point defect", "of": {"defect": "Ga on Al's site", "site": ["Al", "4d", 0, 0.4004, 0.0001]}, "method": {"name": "HSE06 supercell at one k-point, with the atoms held where r²SCAN+rVV10 left them after a search in PBEsol, and corrected for its size", "program": "VASP 6.6.1, with our DFT code for the band gap and the permittivities, and pydefect 0.10.1 for the correction", "known_error": "This sort of defect wasn't checked systematically, but donors' levels deeper than 0.1 eV were 0.3 eV from measured ones on average, and anion vacancies' 0.5 eV."}, "notes": ["Charges from +2 to −2 were calculated, in a supercell of 50 atoms whose images lie 10.7 Å apart. There, at one mean-value k-point, away from Γ, VASP relaxed 14 defect structures with PBEsol, and then, with r²SCAN+rVV10, the best at each charge that the defect held. A relaxation stops, often at its first step in the second functional, once it is predicted to gain under 4 meV more in the first or 8 meV in the second, and that gain is counted. One that runs out of steps may have up to 50 meV left. The size correction (after Kumagai and Oba) uses a static permittivity of 12.2 to 12.3 by axis. Of two sites it is on the one that is lowest at a charge of 0, by 0.01 eV in PBEsol. Its other charges were started only there, and on another site its levels may differ.", "An electron that might trap itself beside it wasn't sought. Only the nearest neighbours are listed, so longer bonds may be left out.", "The remaining notes are on the crystal's structure and ground state.", "The gap in r²SCAN+rVV10 is typically 20 to 30% too narrow, by our tests.", "With spin–orbit coupling a gap in r²SCAN+rVV10 is usually too narrow, so it needn't be nearer the real one than the gap without."], "structure": {"cell": {"a": 4.35, "b": 21.729, "c": 6.142}, "sites": [["Ga", "2a", 0, 0, 0], ["Al", "4d", 0, 0.1996, 0.0005], ["Al", "4d", 0, 0.4004, 0.0001], ["Sb", "2b", 0, 0.5, 0.7476], ["Sb", "4d", 0, 0.0994, 0.7503], ["Sb", "4d", 0, 0.2999, 0.7506]], "relaxed_in": "r²SCAN+rVV10", "starting_structure": "a calculated one from the Materials Project"}, "values": {"host_band_gap_eV": 1.6, "stable_charges": [0], "transition_levels": []}, "ground_state": {"method": "r²SCAN+rVV10", "program": "our DFT code", "energy_above_hull_meV_per_atom": 1, "magnetic_order": "none"}, "notes_on_the_results": {"notes": ["VASP then ran HSE06 on one of the defect's structures and on the perfect cell, with the atoms held. Those are the states that were stable in r²SCAN or might become so, and the hybrid hasn't tested any other charge. The valence-band top is the perfect cell's highest level, moved by r²SCAN's step from its k-point to the true top, and the gap of 1.6 eV is HSE06's by our DFT code. These values leave out spin–orbit coupling, which narrows the ground state's gap by 0.22 eV.", "The defect is neutral at every Fermi level, with no level found in the gap. No positive state was found to be stable in the gap. No negative state was found to be stable in the gap.", "Counting from the valence-band top, the study from r²SCAN+rVV10's energies, in the same gap, has no level in the gap.", "At a charge of 0, it has 4 Sb at 2.65 Å, where Al had 4 Sb at 2.66 Å."]}, "run_times": {"this_property": ["Our DFT code, r²SCAN single point, 2 runs (10 atoms): 7 s (36 k-points) and 18 s (200 k-points) on 4 vCPUs (Intel Xeon).", "Our DFT code, r²SCAN single point with band energies, 4 runs (10 atoms): from 9 s (36 k-points, bands at 10 k-points) to 20 s (36 k-points, bands at 62 k-points) on 4 vCPUs, summing to 60 s.", "Our DFT code, HSE06 single point with band energies (10 atoms, 64 k-points, bands at 3 k-points): 2.0 min on 16 vCPUs (AMD EPYC).", "Our DFT code, r²SCAN DFPT Γ-point phonons, permittivity and Born charges with their ground state (10 atoms, 64 k-points, 432-point k-mesh for the density and further k-points of its own for the field's response): 2.0 min on 16 vCPUs (AMD EPYC).", "pydefect, finite-size charge corrections, 12 runs: 2 to 3 s each on 4 vCPUs, summing to 25 s.", "Its runs, timed or not, include those on the perfect crystal, and the semilocal search for the defect's structures."]}}